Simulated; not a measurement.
{"formula": "FrVMo2O8", "space_group": "P-3m1", "property": "relaxed structure and formation energy", "method": {"name": "r²SCAN+U (U = 1 eV on V and 2.7 eV on Mo)", "program": "dft", "known_error": "On oxides and halides with a U in our tests, it missed measured formation enthalpies by 0.03 eV per atom and volumes by 1% on average."}, "notes": ["DFT took every step of the relaxation. No distortion of lower symmetry was looked for, except any that an order of spins or orbitals brings, so the crystal may be unstable against one.", "The values with spin–orbit coupling rest on a further run, with no atom moved and the spins started along c. All the others leave it out.", "The hull is built from a list of measured and predicted phases of these elements, in the same method. Most of those were relaxed by a learned potential and then loosely by DFT, which in a few left the potential's cell as it was.", "The energies of the metals with a U, and of O₂, F₂ and Cl₂, each have a shift that is fitted to measured formation enthalpies.", "A label such as O1 counts that element's sites, in the structure's order.", "The formation energy is relative to bcc Fr (a calculated form, as the solid has never been made), V's fitted energy, Mo's fitted energy and O₂'s fitted energy.", "Our list of phases has no other structure of this formula, so none was compared.", "Nearly all the compounds of Fr from which the hull is built are copies of like elements' compounds, so a missing competing phase is likelier than usual.", "Francium has no stable isotope, so this crystal is radioactive.", "Its gap is called direct or indirect in the zone of the magnetic cell, which is twice as large as the crystal's primitive cell and folds its bands.", "In our tests on oxides, the gap in r²SCAN with a U missed measured ones by 0.5 eV on average, and was about as often too wide as too narrow.", "r²SCAN+U can choose the wrong magnetic order, or give one to a crystal that really has none."], "caution": "Some of these results are doubtful; see the notes after them.", "values": {"formation_energy_eV_per_atom": -2.171, "energy_above_hull_meV_per_atom": 0, "band_gap_eV": 1.36, "gap_is_direct": true, "least_direct_gap_eV": 1.36, "density_g_per_cm3": 4.19, "volume_Å3_per_atom": 19.62, "magnetic_order": "antiferromagnetic", "kind_of_order_is_decided_in_this_method": true, "net_moment_μB_per_formula_unit": 0.0, "formation_energy_with_spin_orbit_eV_per_atom": -2.17, "band_gap_with_spin_orbit_eV": 1.36, "dimensions_of_bonding": 3, "is_polar": false, "nearest_neighbours_Å": {"Mo–O": 1.72, "V–O": 1.99, "Fr–O": 3.38}, "neighbours": {"Fr": "12 O (6 at 3.38 and 6 at 3.40 Å)", "V": "6 O at 1.99 Å [VO₆ octahedron]", "Mo": "4 O (1 at 1.72 and 3 at 1.78 Å) [MoO₄ tetrahedron]", "O1": "1 Mo at 1.72 Å and 3 Fr at 3.38 Å", "O2": "1 Mo at 1.78 Å, 1 V at 1.99 Å (Mo–O–V 162°) and 1 Fr at 3.40 Å"}, "shortest_distances_of_other_pairs_Å": {"V–Mo": 3.72}, "lowest_mixture_of_other_formulas": [{"formula": "FrMo3O8", "space_group": "P-3m1", "share_of_atoms": 0.571, "formation_energy_eV_per_atom": -2.066, "structure_is_by_analogy": true}, {"formula": "Fr2V5O13", "space_group": "I4mm", "share_of_atoms": 0.298, "formation_energy_eV_per_atom": -2.405, "structure_is_by_analogy": true}, {"formula": "Fr2Mo5O16", "space_group": "C2/c", "share_of_atoms": 0.069, "formation_energy_eV_per_atom": -2.015, "structure_is_by_analogy": true}, {"formula": "VMoO5", "space_group": "P4/n", "share_of_atoms": 0.062, "formation_energy_eV_per_atom": -2.148, "structure_is_from": "the Materials Project"}], "energy_above_that_mixture_meV_per_atom": -2}, "structure": {"cell": {"a": 5.724, "c": 8.297}, "sites": [["Fr", "1a", 0, 0, 0], ["V", "1b", 0, 0, 0.5], ["Mo", "2d", "1/3", "2/3", 0.2937], ["O", "2d", "1/3", "2/3", 0.0858], ["O", "6i", 0.1627, 0.8373, 0.3602]], "relaxed_in": "r²SCAN+U (U = 1 eV on V and 2.7 eV on Mo)", "before_relaxation": {"source": "a guess, made by putting other elements into another crystal's structure, with its cell estimated from like compounds, by learned potentials and a fit to DFT's volumes", "space_group": "P-3m1", "cell": {"a": 5.711, "c": 8.037}, "sites": [["Fr", "1a", 0, 0, 0], ["V", "1b", 0, 0, 0.5], ["Mo", "2d", "1/3", "2/3", 0.2836], ["O", "2d", "1/3", "2/3", 0.0677], ["O", "6i", 0.1619, 0.8381, 0.3543]]}}, "notes_on_the_results": {"notes": ["Through its 6 O, V shares corners with 6 Mo. Through its 4 O, Mo shares corners with 3 V. That count leaves out Fr.", "The relaxed crystal is itself among the listed phases, one built by analogy with a form of CsVMo₂O₈.", "Occupations of the d shells' natural orbitals, out of 1 for each spin, with U = 2.7 eV on Mo and 1 eV on V: V, majority 0.95 × 2, 0.23 × 2, 0.14 and minority 0.21 × 2, 0.10, 0.08 × 2; Mo, majority 0.42, 0.41, 0.40, 0.39, 0.38 and minority 0.41, 0.40 × 2, 0.39, 0.37.", "The electrons with a U may settle in several states, and this is the lowest that a search found in this cell."]}, "run_times": {"relaxation_and_ground_state": ["r²SCAN+U single point, 12 runs: from 8 s (12 atoms, 48 k-points, light settings) to 6.0 min (12 atoms, 48 k-points, spin-polarised) on 4 vCPUs, summing to 17 min.", "r²SCAN+U single point, 5 runs (spin-polarised): from 11 s (12 atoms, 240 k-points) to 63 s (24 atoms, 144 k-points) on 16 vCPUs (AMD EPYC), summing to 2.0 min.", "r²SCAN+U search for the lowest filling of the orbitals, 2 runs (spin-polarised, light settings): 39 s (24 atoms, 9 k-points) and 6.8 min (12 atoms, 18 k-points) on 4 vCPUs (Intel Xeon).", "r²SCAN+U relaxation (12 atoms, 48 k-points, spin-polarised, 6 steps): 78 s on 4 vCPUs (Intel Xeon).", "r²SCAN+U single point with band energies, 3 runs (24 atoms, spin-polarised): from 20 s (16 k-points, bands at 10 k-points) to 88 s (144 k-points, bands at 63 k-points) on 16 vCPUs (AMD EPYC), summing to 2.7 min.", "r²SCAN+U+SOC single point with band energies (24 atoms, 16 k-points, bands at 10 k-points): 2.8 min on 16 vCPUs (Intel Xeon).", "Together these used 3.7 vCPU-hours."]}}